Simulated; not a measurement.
{"formula": "KSrCuI4", "space_group": "P2_1/m", "property": "Bader charges", "method": {"name": "r²SCAN+rVV10, with Bader's analysis of the density", "program": "our DFT code", "known_error": "In our tests on over 100 crystals, our DFT code's and VASP's mean charges of an element differed by 0.01 e in the median, and by about 0.3 e at most, in perchlorates, where our DFT code's match a calculation with all the electrons."}, "notes": ["A Bader charge is not an oxidation state: in a salt it's usually smaller, and in an alloy it also counts how the atoms share the space.", "Our own script averages the atoms' charges, and gives any maximum of the density on a bond between two like atoms of a non-metal or metalloid to those atoms.", "The values leave out spin–orbit coupling.", "The remaining notes are on the crystal's structure and ground state.", "r²SCAN binds monovalent Cu in halides too weakly against divalent Cu and the metal, by 0.3 to 0.5 eV for each Cu atom in our tests against measurement. So it makes the real CuCl, CuBr and CuI unstable, and halides with less Cu too stable.", "r²SCAN+rVV10 puts Cu's and Ag's filled d levels too high, so such a compound's gap is typically 1 to 2 eV too narrow, and can close."], "values": {"mean_charges_e": {"K": 0.85, "Sr": 1.56, "Cu": 0.34, "I": -0.69}, "mean_basin_volumes_Å3": {"K": 23.2, "Sr": 20.9, "Cu": 16.1, "I": 49.6}}, "structure": {"cell": {"a": 7.327, "b": 7.915, "c": 9.401, "beta": 108.4}, "sites": [["K", "2e", 0.2267, 0.25, 0.0525], ["Sr", "2e", 0.2333, 0.25, 0.5601], ["Cu", "2e", 0.771, 0.25, 0.6827], ["I", "2e", 0.567, 0.25, 0.4019], ["I", "2e", 0.5865, 0.25, 0.8764], ["I", "4f", 0.01, 0.5062, 0.7332]], "relaxed_in": "r²SCAN+rVV10", "starting_structure": "a calculated one from the Alexandria database"}, "ground_state": {"method": "r²SCAN+rVV10", "program": "our DFT code", "energy_above_hull_meV_per_atom": 28, "magnetic_order": "none"}, "run_times": {"this_property": ["Our DFT code, r²SCAN+rVV10 single point with Bader charges (14 atoms, 80 k-points): 27 s on 16 vCPUs (Intel Xeon)."]}}